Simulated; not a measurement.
{"formula": "Ra2SrRuO6", "space_group": "Fm-3m", "property": "relaxed structure and formation energy", "method": {"name": "r²SCAN", "program": "dft", "known_error": "On oxides and halides in our tests, it missed measured formation enthalpies by 0.07 eV per atom and volumes by 1% on average."}, "notes": ["A learned potential took the relaxation's first steps, and DFT finished it. No distortion of lower symmetry was looked for, except any that an order of spins or orbitals brings, so the crystal may be unstable against one.", "The values with spin–orbit coupling rest on a further run, with no atom moved and the spins started along c. All the others leave it out.", "The hull is built from a list of measured and predicted phases of these elements, in the same method. Most of those were relaxed by a learned potential and then loosely by DFT, which in a few left the potential's cell as it was.", "In our tests the cohesive energies of 22 transition metals missed by 0.4 eV per atom on average, and a compound carries its elements' errors in proportion.", "The states at the Fermi level are averaged over about 0.1 eV.", "The formation energy is relative to bcc Ra, fcc Sr (ferromagnetic in r²SCAN, unlike the real metal; the moments lower that metal by about 8 meV per Sr atom), hcp Ru and O₂ molecules.", "Our list of phases has no other structure of this formula, so none was compared.", "Nearly all the compounds of Ra from which the hull is built are copies of like elements' compounds, so a missing competing phase is likelier than usual.", "Radium has no stable isotope, so this crystal is radioactive.", "Without a U, r²SCAN can turn an insulating oxide or halide with moments into a metal.", "The magnetic orders were compared without spin–orbit coupling, which is strong on Ru, and can change which is lowest.", "r²SCAN can give a metal moments that are too large, or that the real one lacks, and can choose the wrong order."], "caution": "Some of these results are doubtful; see the notes after them.", "values": {"formation_energy_eV_per_atom": -2.302, "energy_above_hull_meV_per_atom": 0, "cohesive_energy_eV_per_atom": 5.11, "band_gap_eV": 0.0, "states_at_fermi_level_per_eV_per_atom": 0.56, "unenhanced_sommerfeld_coefficient_mJ_per_K2_per_mol_of_atoms": 1.32, "density_g_per_cm3": 7.62, "volume_Å3_per_atom": 16.05, "magnetic_order": "antiferromagnetic", "kind_of_order_is_decided_in_this_method": true, "net_moment_μB_per_formula_unit": 0.0, "formation_energy_with_spin_orbit_eV_per_atom": -2.302, "band_gap_with_spin_orbit_eV": 0.0, "states_at_fermi_level_with_spin_orbit_per_eV_per_atom": 0.54, "dimensions_of_bonding": 3, "is_polar": false, "nearest_neighbours_Å": {"Ru–O": 1.92, "Sr–O": 2.4, "Ra–O": 3.06}, "neighbours": {"Ra": "12 O at 3.06 Å [RaO₁₂ cuboctahedron]", "Sr": "6 O at 2.40 Å [SrO₆ octahedron]", "Ru": "6 O at 1.92 Å [RuO₆ octahedron]", "O": "1 Ru at 1.92 Å, 1 Sr at 2.40 Å and 4 Ra at 3.06 Å"}, "shortest_distances_of_other_pairs_Å": {"Ra–Sr": 3.74, "Ra–Ru": 3.74}, "lowest_mixture_of_other_formulas": [{"formula": "Ra3SrRu2O9", "space_group": "P6_3/mmc", "share_of_atoms": 0.75, "formation_energy_eV_per_atom": -2.276, "structure_is_by_analogy": true}, {"formula": "RaO2", "space_group": "I4/mmm", "share_of_atoms": 0.15, "formation_energy_eV_per_atom": -1.966, "structure_is_by_analogy": true}, {"formula": "SrO", "space_group": "Fm-3m", "share_of_atoms": 0.1, "formation_energy_eV_per_atom": -2.976, "structure_is_from": "the Materials Project"}], "energy_above_that_mixture_meV_per_atom": -3}, "structure": {"cell": {"a": 8.627}, "sites": [["Ra", "8c", 0.25, 0.25, 0.25], ["Sr", "4a", 0, 0, 0], ["Ru", "4b", 0.5, 0.5, 0.5], ["O", "24e", 0.2778, 0, 0]], "relaxed_in": "r²SCAN", "before_relaxation": {"source": "a guess, made by putting other elements into another crystal's structure, with its cell estimated from like compounds, by learned potentials and a fit to DFT's volumes", "space_group": "Fm-3m", "cell": {"a": 8.681}, "sites": [["Ra", "8c", 0.25, 0.25, 0.25], ["Sr", "4a", 0, 0, 0], ["Ru", "4b", 0.5, 0.5, 0.5], ["O", "24e", 0.2768, 0, 0]]}}, "notes_on_the_results": {"notes": ["Through its 12 O, Ra shares faces with 6 Ra, 4 Sr and 4 Ru, and corners with 12 Ra. Through its 6 O, Sr shares faces with 8 Ra, and corners with 6 Ru. Through its 6 O, Ru shares faces with 8 Ra, and corners with 6 Sr.", "The relaxed crystal is itself among the listed phases, one built by analogy with a form of Ba₂SrRuO₆.", "The Ru ions lie on a symmetry axis and, by a rough count from the net moment, may have their d level partly filled. Uniform strains that split it led to no clearly lower state, but no run started from a Jahn–Teller distortion that alternates from ion to ion. So r²SCAN could have missed a gap that needs such a distortion, or an order of the orbitals or charges.", "In its magnetic order, a distortion strains the crystal by up to 0.5% and shifts atoms by up to 0.02 Å, which is averaged out in the structure that is given."]}, "run_times": {"relaxation_and_ground_state": ["The learned potential PET-MAD, first guess at the structure, which DFT may not use (10 atoms): 12 s on 4 vCPUs (AMD EPYC).", "r²SCAN single point, 11 runs: from 9 s (10 atoms, 6×6×6 k-mesh, light settings) to 74 s (20 atoms, 108 k-points, spin-polarised, light settings) on 4 vCPUs (Intel Xeon), summing to 5.8 min.", "r²SCAN single point, 5 runs (20 atoms, spin-polarised): from 9 s (64 k-points, light settings) to 48 s (256 k-points) on 16 vCPUs, summing to 2.2 min.", "r²SCAN relaxation, 2 runs (spin-polarised, 5 steps): 36 s (10 atoms, 6×6×6 k-mesh) and 69 s (20 atoms, 108 k-points) on 16 vCPUs (Intel Xeon).", "r²SCAN single point with band energies (20 atoms, 256 k-points, bands at 98 k-points, spin-polarised): 69 s on 16 vCPUs (Intel Xeon).", "r²SCAN single point with density of states (20 atoms, 64 k-points, 512-point k-mesh for the density of states, spin-polarised): 34 s on 16 vCPUs (Intel Xeon).", "r²SCAN+SOC single point with density of states (20 atoms, 64 k-points, 512-point k-mesh for the density of states): 14 min on 16 vCPUs (Intel Xeon).", "Together these used 5.7 vCPU-hours."]}}